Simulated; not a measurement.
{"formula": "Ca5(BO3)3F", "space_group": "Cm", "property": "point defect", "of": {"defect": "F vacancy"}, "method": {"name": "DD-RSH-CAM supercell at one k-point, with the atoms held where r²SCAN left them after a search in PBEsol, and corrected for its size", "program": "VASP 6.6.1, with our DFT code for the band gap and the permittivities, and pydefect 0.10.1 for the correction", "known_error": "Seven anion vacancies' levels were 0.2 eV from measured ones on average."}, "notes": ["Charges from +1 to −1 were calculated, in a supercell of 72 atoms whose images lie 9.7 Å apart. There, at one mean-value k-point, away from Γ, VASP relaxed six defect structures with PBEsol, and then, with r²SCAN, the best at each charge that the defect held. A relaxation stops, often at its first step in the second functional, once it is predicted to gain under 4 meV more in the first or 8 meV in the second, and that gain is counted. One that runs out of steps may have up to 50 meV left. The size correction (after Kumagai and Oba) uses a static permittivity of 7.2 to 14.9 by axis.", "In our tests on nine oxides of Zn, Cd or main-group metals, DD-RSH-CAM's gap was always wider than the measured one, by 0.7 eV on average. So this gap may be too wide, and levels may lie nearer one edge or both than is given.", "The remaining notes are on the crystal's structure and ground state.", "The gap in r²SCAN is typically 20 to 30% too narrow, by our tests."], "structure": {"cell": {"a": 8.122, "b": 16.041, "c": 3.534, "beta": 100.77}, "sites": [["Ca", "2a", 0, 0, 0], ["Ca", "4b", 0.112, 0.3824, 0.2933], ["Ca", "4b", 0.235, 0.1783, 0.6357], ["B", "2a", 0.3542, 0, 0.6758], ["B", "4b", 0.4194, 0.304, 0.0495], ["O", "2a", 0.1822, 0, 0.5869], ["O", "4b", 0.0569, 0.1453, 0.06], ["O", "4b", 0.2639, 0.3272, 0.8476], ["O", "4b", 0.4321, 0.2282, 0.2368], ["O", "4b", 0.4413, 0.0742, 0.7212], ["F", "2a", 0.7952, 0, 0.3928]], "relaxed_in": "r²SCAN", "starting_structure": "a measured one from the Crystallography Open Database"}, "values": {"host_band_gap_eV": 8.36, "stable_charges": [1, 0, -1], "transition_levels": [{"charges": "+1/0", "above_valence_band_eV": 5.14, "below_conduction_band_eV": 3.22}, {"charges": "0/-1", "above_valence_band_eV": 6.77, "below_conduction_band_eV": 1.58}]}, "ground_state": {"method": "r²SCAN", "program": "our DFT code", "energy_above_hull_meV_per_atom": 4, "magnetic_order": "none"}, "notes_on_the_results": {"notes": ["VASP then ran DD-RSH-CAM on three of the defect's structures and on the perfect cell, with the atoms held. Those are the states that were stable in r²SCAN or might become so, and the hybrid hasn't tested any other charge. The valence-band top is the perfect cell's highest level, moved by r²SCAN's step from its k-point to the true top, and the gap of 8.4 eV is DD-RSH-CAM's by our DFT code. DD-RSH-CAM's share of exact exchange falls from 100% at short range to 36% at long range, which is the inverse of the crystal's electronic permittivity, and is half way between at 0.3 Å.", "As the Fermi level rises through the gap, the defect's charge goes from +1 to 0, then −1. (+1/0) lies 5.14 eV above the valence-band top and 3.22 eV below the conduction-band bottom. (0/−1) lies 6.77 eV above the valence-band top and 1.58 eV below the conduction-band bottom.", "Counting from the valence-band top, the study from r²SCAN's energies, in HSE06's gap of 6.0 eV, has (+1/0) at 3.44 eV; (0/−1) at 5.13 eV. That puts (+1/0) 2.60 eV and (0/−1) 0.92 eV below HSE06's conduction-band bottom.", "At a charge of +1, its 4 nearest Ca (at first 2.36 to 2.46 Å away) move about 0.2 Å outwards. At a charge of 0, with one unpaired electron and 62% of the atoms' spin on four Ca, its 4 nearest Ca (at first 2.36 to 2.46 Å away) move about 0.05 Å outwards. At a charge of −1, its 4 nearest Ca (at first 2.36 to 2.46 Å away) move about 0.05 Å inwards."]}, "run_times": {"this_property": ["Our DFT code, r²SCAN DFPT permittivity and Born charges with their ground state (18 atoms, 48 k-points, further k-points of its own for the field's response): 16 s on 16 vCPUs (AMD EPYC).", "Our DFT code, RPA@r²SCAN dielectric matrix at one q-point with its ground state (18 atoms, 3 k-points, 943 empty bands, 150 eV screening cutoff): 42 s on 16 vCPUs (AMD EPYC).", "Our DFT code, DD-RSH-CAM single point (18 atoms, 24 k-points): 28 s on 16 vCPUs (AMD EPYC).", "Our DFT code, DD-RSH-CAM's screened stand-in single point with band energies (18 atoms, 24 k-points, bands at 1 k-point): 34 s on 16 vCPUs (AMD EPYC).", "Our DFT code, r²SCAN single point (18 atoms, 48 k-points): 20 s on 4 vCPUs (Intel Xeon).", "Our DFT code, HSE06 single point with band energies (18 atoms, 24 k-points, bands at 1 k-point): 33 s on 16 vCPUs (AMD EPYC).", "Our DFT code, r²SCAN single point with band energies (18 atoms, 81 k-points, bands at 4 k-points): 35 s on 4 vCPUs (Intel Xeon).", "Our DFT code, r²SCAN DFPT Γ-point phonons, permittivity and Born charges with their ground state (18 atoms, 48 k-points, further k-points of its own for the field's response): 5 s on one H100 GPU.", "pydefect, finite-size charge corrections, 7 runs: 2 s each on 4 vCPUs, summing to 14 s.", "Its runs, timed or not, include those on the perfect crystal, and the semilocal search for the defect's structures."]}}